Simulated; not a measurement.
{"formula": "Ca3TeSe2", "space_group": "P-3m1", "property": "Seebeck coefficient against doping and temperature", "of": {"carriers": "holes"}, "method": {"name": "Boltzmann equation at a constant relaxation time, on HSE06's bands with spin–orbit coupling, as our own script fitted them to its levels and r²SCAN's", "program": "The DFT code and BoltzTraP2 26.3.1", "known_error": "In our only tests with gaps over 1 eV in r²SCAN, on three oxides and TiCoSb, whose gaps reach 2.2 eV, it fell short of all 14 measured coefficients, typically by a third. Our checks add no k-points between the lines that a note describes, so a value can occasionally be off by several times what they show, above all where many bands cross near an edge, as in a supercell."}, "notes": ["Each mass is that of one parabolic band with as many holes and the same conductivity or Seebeck coefficient.", "The values without an axis are for grains of all orientations side by side.", "While one sign of carrier conducts, the coefficient depends on how the relaxation time changes with energy, and not on its length. The second set of values has scattering in proportion to the density of states, which in doped crystals missed measurements by more, nearly always falling short, and sometimes had the wrong sign.", "The highest power factor is sought among the dopings of 10¹⁷ to 10²¹ per cm³ that give the coefficient the carriers' own sign, and leave the Fermi level within 0.5 eV of the gap.", "Doping only moves the Fermi level in the static crystal's bands, which is crude at 10²¹ per cm³. Phonon drag and polarons are left out, and whether the crystal can be so doped or so heated isn't calculated.", "The remaining notes are on the crystal's structure and ground state.", "The gap in r²SCAN+rVV10 is typically 20 to 30% too narrow, by our tests.", "With spin–orbit coupling a gap in r²SCAN+rVV10 is usually too narrow, so it needn't be nearer the real one than the gap without."], "structure": {"cell": {"a": 4.276, "c": 10.509}, "sites": [["Ca", "1a", 0, 0, 0], ["Ca", "2d", "1/3", "2/3", 0.3185], ["Te", "1b", 0, 0, 0.5], ["Se", "2d", "1/3", "2/3", 0.8405]], "relaxed_in": "r²SCAN+rVV10", "starting_structure": "a calculated one from the Open Quantum Materials Database"}, "values": {"net_doping_per_cm3": [1e+18, 1e+19, 1e+20, 1e+21], "seebeck_coefficient_microvolt_per_K": {"300 K": [414, 224, 82, 25], "600 K": [514, 318, 142, 49], "900 K": [571, 374, 189, 72]}, "seebeck_coefficient_with_scattering_by_density_of_states_microvolt_per_K": {"300 K": [350, 162, 41, 6], "600 K": [447, 253, 90, 11], "900 K": [506, 310, 130, 20]}, "seebeck_coefficient_by_axis_microvolt_per_K": {"a": {"300 K": [416, 227, 85, 24], "600 K": [517, 321, 144, 48], "900 K": [574, 377, 190, 72]}, "c": {"300 K": [386, 194, 25, 49], "600 K": [460, 263, 82, 72], "900 K": [520, 324, 146, 80]}}, "conductivity_over_relaxation_time_1e18_per_ohm_m_s": {"300 K": [0.058, 0.56, 4.4, 23], "600 K": [0.046, 0.45, 3.9, 23], "900 K": [0.039, 0.38, 3.5, 23]}, "conductivity_over_relaxation_time_by_axis_1e18_per_ohm_m_s": {"a": {"300 K": [0.079, 0.77, 6.2, 33], "600 K": [0.065, 0.64, 5.6, 33], "900 K": [0.055, 0.55, 5.0, 33]}, "c": {"300 K": [0.014, 0.13, 0.63, 3.0], "600 K": [0.0083, 0.078, 0.48, 2.7], "900 K": [0.0054, 0.052, 0.38, 2.5]}}, "undoped_seebeck_coefficient_microvolt_per_K": {"900 K": -428}, "undoped_seebeck_coefficient_with_scattering_by_density_of_states_microvolt_per_K": {"900 K": -79}, "undoped_seebeck_coefficient_by_axis_microvolt_per_K": {"a": {"900 K": -207}, "c": {"900 K": -1172}}, "undoped_conductivity_over_relaxation_time_1e18_per_ohm_m_s": {"900 K": 2.3e-05}, "undoped_conductivity_over_relaxation_time_by_axis_1e18_per_ohm_m_s": {"a": {"900 K": 2.7e-05}, "c": {"900 K": 1.6e-05}}, "undoped_carriers_of_each_sign_per_cm3": {"900 K": 210000000000000.0}, "fermi_level_below_the_valence_band_top_eV": {"300 K": [-0.06, 0.01, 0.12, 0.44], "600 K": [-0.18, -0.06, 0.09, 0.44], "900 K": [-0.33, -0.15, 0.05, 0.42]}, "conductivity_mass_in_electron_masses": {"300 K": [0.49, 0.51, 0.64, 1.2], "600 K": [0.61, 0.62, 0.72, 1.2], "900 K": [0.73, 0.74, 0.81, 1.2]}, "seebeck_mass_in_electron_masses": {"300 K": [0.54, 0.55, 0.62, 0.84], "600 K": [0.58, 0.59, 0.61, 0.83], "900 K": [0.61, 0.61, 0.62, 0.83]}, "highest_power_factor_over_relaxation_time_1e10_W_per_m_K2_s": {"300 K": 3.4, "600 K": 7.9, "900 K": 13}, "doping_at_that_power_factor_per_cm3": {"300 K": 4e+19, "600 K": 8e+19, "900 K": 2e+20}, "seebeck_coefficient_at_that_power_factor_microvolt_per_K": {"300 K": 134, "600 K": 157, "900 K": 156}, "gap_of_these_bands_eV": 2.02}, "ground_state": {"method": "r²SCAN+rVV10", "program": "dft", "energy_above_hull_meV_per_atom": 18, "magnetic_order": "none"}, "notes_on_the_results": {"notes": ["The bands are r²SCAN's, corrected by a fit to HSE06's own levels at 43 k-points. Near the edges the fit misses a point that is left out of it by about 1 meV, on average.", "The bands have a gap of 2.02 eV, against a gap of 1.65 eV in r²SCAN with spin–orbit coupling.", "Within 0.3 eV of their top, the valence bands have maxima at Γ (one valley).", "The sums count the calculated bands' states within 1.2 eV of the band edges, with BoltzTraP2's limit on the Fermi function's argument (fd._FD_XMAX) set to 60. For the second set, our script finds the mean squared velocity at each energy in bins of 0.005 meV, on up to eight randomly shifted k-meshes.", "BoltzTraP2 interpolated the bands from 481 k-points that symmetry leaves distinct, and misses further points near the edges by about 1 meV. The crystal's lattice planes lie up to 10.5 Å apart, so each k-point near a band edge was put on a line of 12 across the zone, at right angles to those planes. As a check, the sums were repeated with lines of half as many, and with a Fourier series that is smoother from one line to the next, each time with other random shifts. That changes the given tables of Seebeck coefficients and conductivities by 2% or less, with a coefficient's size taken as at least 86 μV/K and at most 500.", "The undoped values hang on the gap, and the coefficient above all on the assumption that electrons and holes have the same relaxation time. At 900 K they hold only for a perfect crystal, since a real one's defects can outnumber so few carriers. At 300 and 600 K so few carriers cross the gap that they aren't given."]}, "run_times": {"this_property": ["r²SCAN single point, 2 runs (6 atoms): 6 s (81 k-points) and 7 s (243 k-points) on 4 vCPUs (AMD EPYC).", "r²SCAN single point with band energies, 2 runs (6 atoms, 81 k-points): 7 s (bands at 11 k-points) and 8 s (bands at 58 k-points) on 4 vCPUs (AMD EPYC).", "r²SCAN+SOC single point with band energies, 3 runs (6 atoms, 81 k-points): from 9 s (bands at 31 k-points) to 18 s (bands at 101 k-points) on 16 vCPUs (AMD EPYC), summing to 42 s.", "r²SCAN+SOC single point with band energies (6 atoms, 81 k-points, bands at 7 k-points): 12 s on 4 vCPUs (Intel Xeon).", "Gaussian-process model of a hybrid's correction to the bands, 3 runs: 1 s each on 4 vCPUs (AMD EPYC), summing to 3 s.", "HSE06+SOC single point with band energies, 2 runs (6 atoms, 36 k-points, light settings): 66 s (bands at 16 k-points) and 72 s (bands at 20 k-points) on 16 vCPUs (AMD EPYC).", "r²SCAN+SOC single point with band energies, 2 runs (6 atoms, 81 k-points): 40 s (bands at 143 k-points) and 40 s (bands at 142 k-points) on 16 vCPUs (Intel Xeon).", "BoltzTraP2, band interpolation and Boltzmann transport, 3 runs (6 atoms, 5 bands): from 7 s (394 irreducible k-points) to 11 s (481 irreducible k-points) on 4 vCPUs (AMD EPYC), summing to 27 s.", "BoltzTraP2, band interpolation and search for valleys (6 atoms, 5 bands, 202 irreducible k-points): 3 s on 4 vCPUs (AMD EPYC).", "Together these used 74 vCPU-minutes."]}}